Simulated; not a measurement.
{"step": "SiHN(CH3)2* → N(CH3)2* + SiH*", "face": "C49-TiSi₂(021)", "about": "Part of a network of reactions for the thermal atomic layer deposition of TiSi2 on itself. The slab was cut from the crystal at rev-vdW-DF2's lattice (a = 3.537, b = 13.585, c = 3.572 Å), and is 8.6 Å thick, with its lowest 56% of atoms held and Si outermost. In rev-vdW-DF2 it had the lowest surface energy, by only 0.1%, of 34 endings of 9 low-index faces that aren't polar, each in its smallest cell, at chemical potentials midway between those of the film's equilibria with its two neighbouring solids. In rev-vdW-DF2's tests of this slab with Cl, CO and an adatom, a finer k-mesh than the energies' moved an energy of adsorption by up to 0.010 eV (0.7%), a wider cell (where the site was the same) by 0.01 eV (0.8%), and more held layers by 0.04 eV (3.3%), where the percentages are of those energies' mean size. By rev-vdW-DF2's static energies this ending would take up more Si even at the film's Si-poor limit, so a lone fragment here binds to a face that would probably be partly covered. The solid TiSi2 of a cycle's reactions is the usual form, against which this one's static energy is -0.015 eV an atom in rev-vdW-DF2. The film is taken to be this form of the crystal, though it may grow in another, or be amorphous.", "method": "Plane-wave PAW DFT in our DFT code. rev-vdW-DF2 made the structures and vibrations, from starts that learned potentials proposed, and r²SCAN+rVV10, optB88-vdW and RPBE are single points on those structures. optB88-vdW is close kin to rev-vdW-DF2, so their agreement shows little, and RPBE has no dispersion, so it binds large fragments too weakly. A star marks what is adsorbed. Each fragment is alone in its cell on a clean face, where a film that grows is crowded and rough. Energies are electronic, with no zero-point energy unless they say so. The slab is Ti30Si60, with its lowest 50 atoms held, in a cell of 1.36 nm² by 25 Å, with a dipole correction. Its k-mesh is 2×2 shifted for structures and 3×3 for energies, which are extrapolated from a Gaussian smearing of 0.2 eV. Each energy had a search for lower electronic states. rev-vdW-DF2's also tested for a magnet, and the other methods have spin only where it found one. Wavenumbers are with the slab held still, so by the reduced mass the stretch of a bond to one of its atoms is too low, by up to about half where that atom is much the lighter. Reactants and products are each at their lowest found, and apart, from runs that aren't among those timed here. Atoms count as bonded within 1.22 times the sum of their covalent radii plus 0.1 Å, and hollows of different stacking aren't told apart.", "search": "The learned potential PET-MAD began 18 scans and 40 guesses with the bonds half made, and refined the lowest, which it also tried at 24 other places. Another learned potential climbed from 32 copies of the lowest tops. DFT tried 4 of the lowest paths, and a lower one may exist. Moves between sites and conformers are taken to be faster than the step. One calculator jumped between all these structures, which is the likely cause of any warning on its trajectory's energy.", "known_errors": ["Against 15 barriers of small molecules on Ru, Rh, Ir and NiAl, derived from measurements (three are those of functionals that match molecular beams, one of them RPBE), the mean absolute error was 0.41 eV (46% of the mean size) in rev-vdW-DF2, 0.50 (55%) in r²SCAN+rVV10, 0.35 (39%) in optB88-vdW and 0.16 (18%) in RPBE. On average rev-vdW-DF2 put the 7 from the gas 0.56 eV (77%) too low, the 5 splittings on the surface 0.29 eV (31%) too low and the 3 recombinations 0.28 eV (22%) too high. In rev-vdW-DF2, 29 differences between them of over 0.2 eV (0.87 on average) were 58% off, and 86% had the right sign. So rev-vdW-DF2 missed our pass mark (0.2 eV and 25%, with differences under 50% off and 85% right in sign). RPBE met it. Trends between faces are barely tested. No measured case had a halogen, a precursor or a large ligand, or was on Mo or a silicide.", "A random 162 steps were searched again on PET-MAD alone, about three times as hard and from another seed. In rev-vdW-DF2 its top was over 0.1 eV lower (about 14% of a typical barrier) in 24, and that much higher in 11. Only 10 of the lower ones were converged saddles that lead to the products, and those were at most 0.5 eV lower.", "As a test of the program alone, VASP made r²SCAN+rVV10 single points on the same structures for 1099 steps of smaller fragments without spin. Its barriers differed from our DFT code's by a mean 0.004 eV (0.6% of their mean size), and by at most 0.03."], "outcome": "The top is a saddle that was converged on DFT's forces, with a negative curvature along its mode. DFT relaxations from its two sides gave the structures before and after it. Those could stop at 0.05 eV/Å, so either may be a shelf and no true minimum.", "top_above_the_reactants_eV": {"rev-vdW-DF2": 0.21, "r²SCAN+rVV10": 0.25, "optB88-vdW": 0.25, "RPBE": 0.14, "range": "0.11 eV, 52% of their mean size (0.04 eV without RPBE)"}, "reaction_energy_eV": {"rev-vdW-DF2": -0.45, "r²SCAN+rVV10": -0.48, "optB88-vdW": -0.4, "RPBE": -0.28, "range": "0.20 eV, 50% of their mean size (0.08 eV without RPBE)", "signs": "agree"}, "rates": {"about": "By transition-state theory, at kT/h over the highest in free energy of the top and the two sides, with no tunnelling, diffusion or count of equivalent paths. Where two fragments meet, a constant is per site, and is to be multiplied by both coverages. The adsorbate's atoms vibrate harmonically on a rigid slab, with imaginary modes and those under 50 cm⁻¹ raised to that, which understates the entropy of what is loosely bound.", "°C": [200, 300, 400], "forward": {"rev-vdW-DF2_zero_point_change_to_the_top_eV": -0.04, "rev-vdW-DF2_prefactor_over_the_top_at_300_°C_per_s": "2.0e+13", "log10_rate_constant_per_s": {"rev-vdW-DF2": [11.5, 11.9, 12.1], "r²SCAN+rVV10": [11.0, 11.5, 11.8], "optB88-vdW": [11.1, 11.5, 11.8], "RPBE": [12.3, 12.5, 12.6], "range": [1.3, 1.0, 0.8], "range_without_RPBE": [0.5, 0.4, 0.3]}}, "backward": {"rev-vdW-DF2_zero_point_change_to_the_top_eV": -0.03, "rev-vdW-DF2_prefactor_over_the_top_at_300_°C_per_s": "2.8e+13", "log10_rate_constant_per_s": {"rev-vdW-DF2": [6.7, 7.9, 8.8], "r²SCAN+rVV10": [5.9, 7.2, 8.2], "optB88-vdW": [6.8, 8.0, 8.9], "RPBE": [9.3, 10.0, 10.6], "range": [3.4, 2.8, 2.4], "range_without_RPBE": [0.9, 0.8, 0.7]}}}, "in_rev-vdW-DF2": {"apart": {"SiHN(CH3)2*": "N to 1 Si; Si to 2 Si and 1 Ti", "N(CH3)2*": "N to 1 Si and 1 Ti", "SiH*": "Si to 4 Si and 2 Ti"}, "along_the_path": {"before": {"eV_against_the_top_on_the_structures_mesh": -0.05, "parting_N5–Si10_Å": 2.02, "bonded": "N to 1 Si; Si to 3 Si and 2 Ti"}, "top": {"eV_against_the_top_on_the_structures_mesh": 0.0, "parting_N5–Si10_Å": 2.36, "bonded": "N to 1 Si; Si to 3 Si and 2 Ti"}, "after": {"eV_against_the_top_on_the_structures_mesh": -0.25, "parting_N5–Si10_Å": 3.3, "bonded": "N to 1 Si; Si to 4 Si and 2 Ti"}}, "at_the_top": {"bonds_to_the_slab_Å": {"N5–Si(s)": [1.83], "Si10–Si(s)": [2.53, 2.72, 2.72], "Si10–Ti(s)": [2.66, 2.66]}, "own_bonds_Å": {"C1–N5": 1.46, "N5–C6": 1.46, "N5–Si10": 2.36, "Si10–H11": 1.5}, "bader_charge_e": -0.73, "bader_charges_e": {"C1": 0.31, "N5": -1.39, "C6": 0.31, "Si10": 0.57}, "work_function_eV": {"clean": 4.95, "with_it": 4.31}, "d_band_centre_of_the_bonded_atoms_when_clean_eV": 1.01, "largest_move_of_a_slab_atom_Å": 0.17, "wavenumbers_cm-1": "127i 74 103 112 163 180 194 239 271 286 318 505 519 728 911 1022 1064 1118 1124 1209 1379 1403 1416 1426 1433 1446 2059 2902 2905 2960 2963 3003 3005", "structure_Å": "C1 0.00 0.00 2.72; H2 0.63 0.85 3.06; H3 -0.85 0.39 2.14; H4 -0.39 -0.52 3.61; N5 0.77 -0.94 1.91; C6 1.83 -1.56 2.72; H7 2.55 -0.80 3.07; H8 2.37 -2.32 2.14; H9 1.37 -2.05 3.60; Si10 -0.59 -2.52 0.80; H11 -0.93 -2.91 2.21; Si(s) 1.01 -0.67 0.12; Ti(s) -1.43 -0.83 -1.07; Ti(s) 1.20 -3.11 -1.07; Si(s) -3.03 -2.80 -0.36; Si(s) -0.53 -4.98 -0.36"}}, "run_times": ["a search for a fragment's poses with the learned potential PET-MAD (101 atoms): 672 s on 16 vCPUs (AMD EPYC).", "a search for a step's saddles with the learned potential PET-MAD (101 atoms): 498 s on 16 vCPUs (AMD EPYC).", "rev-vdW-DF2 search for a saddle and its ends in our DFT code, with the learned potential PET-MAD choosing the steps, 2 runs (101 atoms): 366 to 1,146 s each on 16 vCPUs (AMD EPYC, Intel Xeon).", "rev-vdW-DF2 relaxation of a slab in our DFT code (90 atoms): 52 s on 16 vCPUs (Intel Xeon).", "rev-vdW-DF2 single point on a slab in our DFT code, with a search for lower electronic states, 3 runs (90 to 101 atoms): 31 to 283 s each on 16 vCPUs (AMD EPYC, Intel Xeon).", "r²SCAN+rVV10 single point on a slab in our DFT code, with a search for lower electronic states, 2 runs (90 to 101 atoms): 119 to 230 s each on 16 vCPUs (AMD EPYC).", "optB88-vdW single point on a slab in our DFT code, with a search for lower electronic states, 2 runs (90 to 101 atoms): 33 to 68 s each on 16 vCPUs (AMD EPYC, Intel Xeon).", "RPBE single point on a slab in our DFT code, with a search for lower electronic states, 2 runs (90 to 101 atoms): 35 to 44 s each on 16 vCPUs (AMD EPYC).", "searches for saddles and their ends with a learned potential, and not DFT (101 atoms): 38 s on one shared H100.", "rev-vdW-DF2 force constants of an adsorbate by finite differences in our DFT code, 2 runs (101 atoms): 475 to 488 s each on 16 vCPUs (AMD EPYC)."]}